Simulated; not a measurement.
{"material": "TiNi₂Ga on ZnO(10-10)", "family": "contacts to zinc oxide and gallium oxide", "design": {"semiconductor": "ZnO", "face": "(10-10)", "contact": "TiNi2Ga"}, "name": "TiNi₂Ga on ZnO(10-10)", "semiconductor": "ZnO", "semiconductor_face": "(10-10)", "contact": "TiNi2Ga", "contact_structure": "relaxed from COD 1522461", "contact_space_group": "Fm-3m", "spin": "none, so any magnetic order is left out", "terminating_element": null, "segregated_element": null, "method": "Periodic cells of alternating semiconductor and contact, each with two interfaces and its own orientation of the contact, which takes the strain. The learned potential PET-MAD chose each cell's endings and arrangement. Our DFT code then relaxed all but the semiconductor's middle in r²SCAN (PAW, 480 eV). A barrier joins r²SCAN's Fermi level to the bulk's HSE06 band edges through the electrostatic potential in that middle, with spin–orbit coupling in the valence edge. It and the interface energy are means of the cell's two interfaces. The interface energy is against the bulk semiconductor and the strained contact, whose strain energy is the learned potential's, at the chemical potentials given, which are in the middle of any range that is left free, and against the pure element for any added atoms. That with no reservoir has each cell at the potentials that favour it least, of those that the two crystals allow. A relaxation has settled once its forces are under 0.12 eV/Å and the next step promises under 0.03 eV, or once they are under 0.35 eV/Å and two steps have gained under 0.03 eV.", "check_against_measurements": {"summary": "This method failed its comparison with measurements on such contacts. Against published electron barriers of 28 contacts on ZnO and β-Ga₂O₃, it was 0.57 eV off (root mean square), and 0.28 eV too low on average. The difference between two contacts was 0.75 eV off, which is worse than the 0.25 eV of predicting none, as it makes barriers vary with the metal far more than measured ones do. Compounds and interface energies are unchecked. That comparison came before the search was made to favour stoichiometric faces, and a rerun of most of its cases was still worse than predicting none. The calculated gaps of ZnO and β-Ga₂O₃ are only 2.50 and 4.19 eV, against a measured 3.35 (as quoted in Allen's thesis, University of Canterbury, 2008) and 4.88 (as quoted by Mock et al., Physical Review B 96, 245205, 2017), so hole barriers are probably too low. So these values are this method's, and aren't known to be a real contact's.", "properties": {}}, "notes": ["every interface is clean and at 0 K; the search lets the outer 3 to 4 Å of each crystal mix, which for a reactive metal can take up most or all of the contact, as that may be only 11 Å thick", "the search is short and can miss the lowest arrangement, and the barriers have no image lowering or band bending", "the k-mesh is shifted to leave out the zone's centre, so states at a band's very edge aren't sampled; a negative barrier means that the Fermi level lies in the band, and its size is rough", "VASP supplied the band edges' small steps from the k-mesh to the true extrema, and the spin–orbit shift", "in choosing the cells, any more or less O than a stoichiometric face has was priced at whichever end of the semiconductor's range of chemical potentials favours it least"], "caution": "Some of these results are doubtful; see the notes after them.", "electron_barrier_eV": -0.22, "hole_barrier_eV": 2.72, "hse06_band_gap_eV": 2.5, "interface_energy_J_per_m2": -0.09, "interface_energy_with_no_reservoir_J_per_m2": 1.1, "values_are": "means over the cells", "cells_without_a_result": 0, "barrier_standard_error_eV": 0.27, "barrier_standard_error_is": "from the 0.27 eV by which such a contact's cells usually scatter", "chemical_potentials_against_the_elements_eV": {"Zn": -1.64, "O": -1.64, "Ti": -0.75, "Ni": -0.37, "Ga": -0.75}, "cells": [{"contact_face": "(100)", "contact_strains_percent": [6.2, -6.3], "area_angstrom2": 67.7, "formula": "Ga19Ni32O63Ti21Zn60", "electron_barrier_eV": -0.22, "hole_barrier_eV": 2.72, "interface_energy_J_per_m2": -0.09, "rough_electron_barriers_at_the_semiconductors_upper_and_lower_faces_from_the_field_in_its_middle_eV": [-0.28, -0.15], "k_mesh": [4, 2, 1], "largest_force_eV_per_angstrom": 0.075, "relaxation_settled": true, "thickest_mixed_layer_angstrom": 2.0, "contact_atoms": 72, "contact_atoms_over_3.6_angstrom_from_the_semiconductors": 40, "structure_from_the_learned_potential": {"lattice_angstrom": [[3.239, 5.226, 0.0], [-9.716, 5.226, 0.0], [-4.766, 0.077, 35.709]], "species": ["Ga", "Ti", "Ti", "Ga", "Ga", "Ti", "Ti", "Ga", "Ni", "Ni", "Ni", "Ni", "Ni", "Ni", "Ni", "Ni", "Ga", "Zn", "Ti", "Ga", "Ga", "Zn", "Ti", "Zn", "Ti", "O", "Ti", "O", "O", "O", "Zn", "O", "O", "Zn", "O", "O", "Zn", "Zn", "Zn", "O", "O", "O", "O", "Zn", "Zn", "Zn", "O", "O", "O", "O", "Zn", "Zn", "Zn", "Zn", "Zn", "O", "Zn", "O", "Zn", "O", "Zn", "O", "Zn", "O", "Zn", "O", "Zn", "O", "Zn", "O", "Zn", "O", "Zn", "O", "Zn", "O", "Zn", "O", "Zn", "O", "Zn", "O", "Zn", "O", "Zn", "O", "Zn", "O", "Zn", "O", "Zn", "O", "Zn", "O", "Zn", "O", "Zn", "O", "Zn", "O", "Zn", "O", "Zn", "O", "Zn", "O", "Zn", "O", "Zn", "O", "Zn", "O", "Zn", "O", "Zn", "O", "Zn", "O", "Zn", "Zn", "O", "Zn", "Zn", "O", "O", "O", "Zn", "Zn", "Zn", "O", "O", "O", "O", "Zn", "O", "O", "O", "Zn", "Zn", "Zn", "Zn", "O", "Ti", "O", "O", "Ti", "O", "Zn", "Ti", "Ga", "Ti", "Ga", "Ga", "Ti", "Ni", "Ga", "Ni", "Ni", "Ni", "Ni", "Ni", "Ni", "Ni", "Ti", "Ti", "Ti", "Ga", "Ga", "Ga", "Ga", "Ti", "Ni", "Ni", "Ni", "Ni", "Ni", "Ni", "Ni", "Ni", "Ti", "Ti", "Ti", "Ti", "Ga", "Ga", "Ga", "Ga", "Ni", "Ni", "Ni", "Ni", "Ni", "Ni", "Ni", "Ni"], "cartesian_positions_angstrom": [[-4.517, 3.651, -15.033], [1.972, 3.8, -15.023], [-6.955, 4.965, -15.012], [-5.24, 7.596, -15.033], [0.347, 1.038, -15.0], [-2.838, 6.366, -14.985], [-2.148, 2.236, -14.933], [-0.455, 5.112, -14.944], [-0.08, 3.137, -13.651], [-2.529, 4.231, -13.629], [-7.153, 7.017, -13.661], [-3.281, 8.362, -13.496], [-5.793, 9.426, -13.496], [-4.991, 5.372, -13.342], [1.669, 5.461, -13.23], [-0.527, 5.934, -12.484], [-2.925, 6.183, -12.32], [0.472, 1.089, -12.296], [-4.484, 3.097, -12.235], [-1.844, 2.443, -12.18], [1.792, 3.371, -12.163], [-7.062, 5.113, -12.164], [-5.105, 7.589, -12.134], [1.59, 5.418, -10.559], [-1.497, 5.192, -10.32], [-4.698, 3.543, -10.341], [-4.631, 5.552, -10.219], [-1.607, 3.319, -10.241], [1.633, 3.335, -10.224], [-4.898, 7.642, -10.227], [-3.341, 8.577, -9.487], [-0.226, 0.675, -9.373], [-6.33, 5.534, -9.357], [0.068, 2.538, -9.322], [-0.118, 5.874, -9.274], [-3.028, 5.662, -9.265], [-6.671, 7.639, -9.28], [-3.219, 2.624, -9.278], [-6.508, 10.402, -7.598], [-3.238, 8.459, -7.558], [-6.49, 8.387, -7.516], [-0.001, 3.231, -7.485], [-3.235, 3.2, -7.451], [0.019, 5.182, -7.362], [-6.488, 5.217, -7.327], [-3.208, 5.161, -7.296], [-8.15, 5.822, -6.58], [1.645, 5.816, -6.536], [-4.843, 5.856, -6.528], [-1.6, 5.852, -6.499], [-4.851, 7.845, -6.557], [-1.65, 7.818, -6.538], [-1.587, 2.554, -6.515], [-8.116, 7.811, -6.514], [-1.614, 5.213, -4.61], [-1.62, 3.241, -4.688], [1.626, 5.22, -4.643], [1.62, 3.238, -4.684], [-4.86, 5.224, -4.619], [-4.864, 3.25, -4.701], [-8.109, 5.227, -4.658], [-4.853, 8.47, -4.708], [-3.239, 2.62, -3.74], [0.0, 5.866, -3.74], [0.0, 2.62, -3.74], [0.0, 0.64, -3.74], [-3.239, 7.846, -3.74], [-3.239, 5.866, -3.74], [-6.478, 7.846, -3.74], [-6.478, 5.866, -3.74], [0.0, 5.233, -1.87], [0.0, 3.253, -1.87], [0.0, 0.008, -1.87], [-6.478, 8.479, -1.87], [-3.239, 5.233, -1.87], [-3.239, 3.253, -1.87], [-6.478, 5.233, -1.87], [-3.239, 8.479, -1.87], [-1.619, 2.62, -0.935], [1.619, 5.866, -0.935], [1.619, 2.62, -0.935], [-8.097, 5.866, -0.935], [-4.858, 2.62, -0.935], [-1.619, 5.866, -0.935], [-4.858, 7.846, -0.935], [-4.858, 5.866, -0.935], [1.619, 5.233, 0.935], [1.619, 3.253, 0.935], [-8.097, 5.233, 0.935], [-4.858, 8.479, 0.935], [-1.619, 5.233, 0.935], [-1.619, 3.253, 0.935], [-4.858, 5.233, 0.935], [-4.858, 3.253, 0.935], [0.0, 2.62, 1.87], [0.0, 0.64, 1.87], [-6.478, 7.846, 1.87], [-6.478, 5.866, 1.87], [-3.239, 2.62, 1.87], [0.0, 5.866, 1.87], [-3.239, 7.846, 1.87], [-3.239, 5.866, 1.87], [0.0, 0.008, 3.74], [-6.478, 8.479, 3.74], [-6.478, 5.233, 3.74], [-3.239, 8.479, 3.74], [0.0, 5.233, 3.74], [0.0, 3.253, 3.74], [-3.239, 5.233, 3.74], [-3.239, 3.253, 3.74], [1.607, 2.624, 4.644], [-8.094, 5.871, 4.685], [-4.857, 7.816, 4.6], [-4.854, 5.847, 4.723], [-1.612, 2.615, 4.652], [1.619, 5.857, 4.704], [-4.856, 2.594, 4.595], [-1.621, 5.843, 4.707], [-1.622, 5.188, 6.544], [-8.107, 5.218, 6.512], [-4.859, 3.237, 6.462], [1.636, 5.22, 6.548], [-4.82, 5.204, 6.581], [-4.855, 8.464, 6.49], [1.558, 3.239, 6.553], [-1.602, 3.214, 6.571], [-6.5, 7.789, 7.266], [-3.223, 7.796, 7.292], [-3.25, 2.548, 7.339], [-6.478, 5.83, 7.504], [-0.002, 5.812, 7.52], [0.015, 0.624, 7.511], [-3.199, 5.853, 7.575], [-0.018, 2.602, 7.55], [-3.608, 3.392, 9.076], [-6.44, 8.502, 9.134], [-3.258, 8.486, 9.237], [0.069, 5.214, 9.351], [-6.808, 5.452, 9.373], [-9.446, 5.317, 9.386], [-3.155, 5.274, 9.458], [-0.037, 3.227, 9.517], [-4.905, 8.072, 10.147], [-4.901, 6.169, 10.155], [1.714, 5.916, 10.199], [-4.875, 2.909, 10.247], [-1.482, 6.219, 10.312], [-7.772, 7.98, 10.521], [-0.698, 2.23, 11.063], [-7.965, 5.661, 11.766], [-5.122, 5.32, 11.93], [-2.948, 3.808, 12.038], [1.468, 4.916, 12.065], [-1.172, 5.919, 12.246], [-6.051, 8.958, 12.207], [-3.68, 8.313, 12.429], [1.558, 2.613, 12.872], [-0.656, 3.731, 12.904], [-2.406, 1.791, 13.361], [-4.791, 2.954, 13.395], [-0.092, 0.754, 13.385], [-3.231, 5.972, 13.472], [-5.601, 7.007, 13.513], [1.153, 4.938, 14.722], [-7.672, 6.354, 14.729], [-2.69, 3.856, 14.771], [-6.083, 9.015, 14.781], [-5.22, 5.034, 14.796], [-1.199, 6.36, 14.955], [-0.321, 2.523, 14.949], [-3.635, 7.781, 15.034], [-5.749, 6.949, 16.33], [-4.68, 3.211, 16.232], [-0.723, 4.477, 16.425], [-0.018, 0.473, 16.196], [-3.282, 5.698, 16.366], [-2.386, 1.769, 16.192], [1.701, 3.103, 16.367], [-7.184, 4.554, 16.335], [-6.0, 9.02, 17.705], [-5.227, 5.031, 17.843], [-1.155, 6.482, 17.787], [-0.372, 2.419, 17.764], [-3.583, 7.748, 17.772], [-2.783, 3.71, 17.772], [1.28, 5.135, 17.764], [-7.692, 6.357, 17.829], [-7.282, 4.385, 19.335], [-3.168, 5.765, 19.11], [-2.339, 1.833, 19.336], [1.69, 3.15, 19.158], [-4.908, 3.113, 19.402], [-0.776, 4.427, 19.158], [0.035, 0.473, 19.274], [-5.6, 7.073, 19.181]]}, "structure_relaxed_in_r2scan": {"lattice_angstrom": [[3.239, 5.226, 0.0], [-9.716, 5.226, 0.0], [-4.771, 0.075, 35.641]], "species": ["Ga", "Ti", "Ti", "Ga", "Ga", "Ti", "Ti", "Ga", "Ni", "Ni", "Ni", "Ni", "Ni", "Ni", "Ni", "Ni", "Ga", "Zn", "Ti", "Ga", "Ga", "Zn", "Ti", "Zn", "Ti", "O", "Ti", "O", "O", "O", "Zn", "O", "O", "Zn", "O", "O", "Zn", "Zn", "Zn", "O", "O", "O", "O", "Zn", "Zn", "Zn", "O", "O", "O", "O", "Zn", "Zn", "Zn", "Zn", "Zn", "O", "Zn", "O", "Zn", "O", "Zn", "O", "Zn", "O", "Zn", "O", "Zn", "O", "Zn", "O", "Zn", "O", "Zn", "O", "Zn", "O", "Zn", "O", "Zn", "O", "Zn", "O", "Zn", "O", "Zn", "O", "Zn", "O", "Zn", "O", "Zn", "O", "Zn", "O", "Zn", "O", "Zn", "O", "Zn", "O", "Zn", "O", "Zn", "O", "Zn", "O", "Zn", "O", "Zn", "O", "Zn", "O", "Zn", "O", "Zn", "O", "Zn", "O", "Zn", "Zn", "O", "Zn", "Zn", "O", "O", "O", "Zn", "Zn", "Zn", "O", "O", "O", "O", "Zn", "O", "O", "O", "Zn", "Zn", "Zn", "Zn", "O", "Ti", "O", "O", "Ti", "O", "Zn", "Ti", "Ga", "Ti", "Ga", "Ga", "Ti", "Ni", "Ga", "Ni", "Ni", "Ni", "Ni", "Ni", "Ni", "Ni", "Ti", "Ti", "Ti", "Ga", "Ga", "Ga", "Ga", "Ti", "Ni", "Ni", "Ni", "Ni", "Ni", "Ni", "Ni", "Ni", "Ti", "Ti", "Ti", "Ti", "Ga", "Ga", "Ga", "Ga", "Ni", "Ni", "Ni", "Ni", "Ni", "Ni", "Ni", "Ni"], "cartesian_positions_angstrom": [[-4.511, 3.623, -15.021], [1.984, 3.82, -14.974], [-6.949, 4.98, -15.01], [-5.274, 7.63, -14.99], [0.33, 1.029, -14.942], [-2.799, 6.364, -14.972], [-2.148, 2.239, -14.89], [-0.41, 5.102, -14.91], [-0.08, 3.144, -13.612], [-2.507, 4.239, -13.564], [-7.169, 7.016, -13.614], [-3.295, 8.341, -13.549], [-5.769, 9.464, -13.467], [-4.935, 5.446, -13.44], [1.697, 5.477, -13.16], [-0.53, 5.985, -12.522], [-2.922, 6.214, -12.306], [0.516, 1.1, -12.288], [-4.504, 3.165, -12.228], [-1.854, 2.422, -12.148], [1.799, 3.38, -12.126], [-6.973, 5.081, -12.211], [-5.122, 7.636, -12.13], [1.596, 5.445, -10.548], [-1.522, 5.169, -10.392], [-4.734, 3.568, -10.329], [-4.557, 5.605, -10.288], [-1.62, 3.285, -10.241], [1.63, 3.369, -10.181], [-4.899, 7.67, -10.204], [-3.373, 8.7, -9.527], [-0.228, 0.698, -9.347], [-6.32, 5.571, -9.364], [0.06, 2.56, -9.33], [-0.143, 5.885, -9.302], [-3.008, 5.603, -9.251], [-6.672, 7.615, -9.292], [-3.275, 2.628, -9.302], [-6.508, 10.391, -7.608], [-3.247, 8.486, -7.558], [-6.495, 8.385, -7.503], [-0.01, 3.253, -7.471], [-3.246, 3.195, -7.45], [0.014, 5.212, -7.426], [-6.476, 5.251, -7.372], [-3.203, 5.164, -7.333], [-8.146, 5.83, -6.575], [1.636, 5.818, -6.536], [-4.831, 5.864, -6.523], [-1.602, 5.858, -6.496], [-4.842, 7.853, -6.572], [-1.667, 7.824, -6.559], [-1.596, 2.558, -6.534], [-8.126, 7.821, -6.525], [-1.612, 5.214, -4.634], [-1.621, 3.238, -4.681], [1.624, 5.223, -4.664], [1.619, 3.24, -4.673], [-4.858, 5.225, -4.642], [-4.864, 3.248, -4.693], [-8.109, 5.229, -4.678], [-4.855, 8.472, -4.697], [-3.239, 2.62, -3.74], [0.0, 5.866, -3.74], [0.0, 2.62, -3.74], [0.0, 0.64, -3.74], [-3.239, 7.846, -3.74], [-3.239, 5.866, -3.74], [-6.478, 7.846, -3.74], [-6.478, 5.866, -3.74], [0.0, 5.233, -1.87], [0.0, 3.253, -1.87], [0.0, 0.008, -1.87], [-6.478, 8.479, -1.87], [-3.239, 5.233, -1.87], [-3.239, 3.253, -1.87], [-6.478, 5.233, -1.87], [-3.239, 8.479, -1.87], [-1.619, 2.62, -0.935], [1.619, 5.866, -0.935], [1.619, 2.62, -0.935], [-8.097, 5.866, -0.935], [-4.858, 2.62, -0.935], [-1.619, 5.866, -0.935], [-4.858, 7.846, -0.935], [-4.858, 5.866, -0.935], [1.619, 5.233, 0.935], [1.619, 3.253, 0.935], [-8.097, 5.233, 0.935], [-4.858, 8.479, 0.935], [-1.619, 5.233, 0.935], [-1.619, 3.253, 0.935], [-4.858, 5.233, 0.935], [-4.858, 3.253, 0.935], [0.0, 2.62, 1.87], [0.0, 0.64, 1.87], [-6.478, 7.846, 1.87], [-6.478, 5.866, 1.87], [-3.239, 2.62, 1.87], [0.0, 5.866, 1.87], [-3.239, 7.846, 1.87], [-3.239, 5.866, 1.87], [0.0, 0.008, 3.74], [-6.478, 8.479, 3.74], [-6.478, 5.233, 3.74], [-3.239, 8.479, 3.74], [0.0, 5.233, 3.74], [0.0, 3.253, 3.74], [-3.239, 5.233, 3.74], [-3.239, 3.253, 3.74], [1.606, 2.622, 4.666], [-8.096, 5.867, 4.682], [-4.857, 7.818, 4.624], [-4.855, 5.845, 4.711], [-1.612, 2.613, 4.67], [1.62, 5.855, 4.698], [-4.856, 2.597, 4.617], [-1.62, 5.843, 4.694], [-1.621, 5.194, 6.555], [-8.114, 5.22, 6.54], [-4.854, 3.24, 6.467], [1.646, 5.221, 6.569], [-4.828, 5.208, 6.599], [-4.861, 8.463, 6.495], [1.555, 3.24, 6.552], [-1.601, 3.219, 6.562], [-6.505, 7.784, 7.304], [-3.221, 7.803, 7.321], [-3.244, 2.566, 7.384], [-6.486, 5.825, 7.505], [0.002, 5.826, 7.504], [0.012, 0.628, 7.532], [-3.202, 5.856, 7.547], [-0.021, 2.602, 7.58], [-3.56, 3.406, 9.105], [-6.467, 8.476, 9.15], [-3.225, 8.46, 9.217], [0.064, 5.246, 9.362], [-6.827, 5.488, 9.418], [-9.464, 5.295, 9.444], [-3.17, 5.296, 9.478], [-0.101, 3.276, 9.471], [-4.89, 8.15, 10.167], [-4.894, 6.229, 10.115], [1.709, 5.962, 10.196], [-4.874, 2.941, 10.261], [-1.493, 6.207, 10.276], [-7.715, 7.965, 10.63], [-0.692, 2.299, 11.012], [-7.974, 5.682, 11.794], [-5.17, 5.388, 11.882], [-2.973, 3.811, 12.092], [1.479, 4.965, 12.048], [-1.216, 5.94, 12.209], [-6.042, 8.988, 12.21], [-3.653, 8.336, 12.436], [1.572, 2.691, 12.986], [-0.649, 3.755, 12.913], [-2.428, 1.782, 13.358], [-4.788, 2.936, 13.426], [-0.093, 0.779, 13.39], [-3.266, 5.966, 13.445], [-5.596, 7.036, 13.526], [1.15, 4.893, 14.695], [-7.665, 6.368, 14.771], [-2.671, 3.872, 14.789], [-6.088, 9.005, 14.784], [-5.238, 5.053, 14.799], [-1.211, 6.312, 14.926], [-0.301, 2.527, 14.949], [-3.62, 7.765, 15.022], [-5.709, 7.014, 16.366], [-4.632, 3.197, 16.156], [-0.7, 4.455, 16.421], [-0.085, 0.443, 16.139], [-3.276, 5.7, 16.372], [-2.387, 1.748, 16.128], [1.703, 3.133, 16.411], [-7.225, 4.494, 16.355], [-6.007, 9.048, 17.752], [-5.228, 4.995, 17.803], [-1.129, 6.499, 17.752], [-0.406, 2.365, 17.744], [-3.57, 7.746, 17.769], [-2.793, 3.699, 17.754], [1.295, 5.157, 17.782], [-7.69, 6.351, 17.786], [-7.231, 4.408, 19.298], [-3.15, 5.766, 19.068], [-2.395, 1.846, 19.326], [1.587, 3.101, 19.131], [-4.905, 3.085, 19.402], [-0.789, 4.446, 19.131], [0.112, 0.505, 19.349], [-5.585, 7.024, 19.159]]}}], "notes_on_the_results": {"notes": ["in cell 1 one or more of the contact's atoms have at least four O neighbours, as in their oxide, which the mixed layer's thickness can miss; the barrier is that of this reacted interface", "at electron barriers under 0.37 eV the Fermi level is inside r²SCAN's own conduction band, whose electrons may hold the barrier up", "in its cell the two crystals have mixed, so the interface isn't abrupt: the barrier there is that of the mixed layer found, and not of the contact's own crystal and face, and the interface energy includes the heat of that reaction, as far as this thin cell and short search let it go", "the search could add or remove atoms at the chemical potentials given, as if from a reservoir, and the interface energy includes what that gained; had the two crystals been their only source, with pure elements left over, the same cells would give 1.10 J/m², or less if those elements reacted in turn"]}, "run_times": ["structure search with the learned potential PET-MAD (195 atoms): 1,592 s on 16 vCPUs (AMD EPYC).", "r²SCAN relaxation in our DFT code (195 atoms): 376 s on 16 vCPUs (AMD EPYC).", "r²SCAN single point in our DFT code (195 atoms): 712 s on 16 vCPUs (AMD EPYC)."]}